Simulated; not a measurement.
{"formula": "BaCaAu3", "space_group": "Cmcm", "property": "surface energy and work function", "of": {"face": "(0 0 1)", "termination": "BaCaAu3, with BaCaAu3 at 2.33 Å beneath it as cut"}, "method": {"name": "r²SCAN on a slab", "program": "dft", "known_error": "In our r²SCAN tests, work functions were 0.2 eV too low on average and up to 0.7 (37 faces of 16 crystals), and five elements' mean surface energies within 21% of measurement; compounds' are untested."}, "notes": ["The surface stress is rough: in our test on one face of a metal, it went from 0.8 to 1.9 N/m with the mesh and the thickness.", "The cut breaks 13.7 Ba–Au (3.39 to 3.44 Å), 6.9 Ca–Au (3.16 Å) and 5.1 Au–Au (2.80 to 2.86 Å) bonds per nm², for the two new faces together.", "The slab is bare and stoichiometric. A learned potential (PET-OMat) chose its cut and starting positions, from which r²SCAN relaxed it. A reconstruction may have been missed, and no other thickness was tried.", "The values leave out spin–orbit coupling."], "values": {"surface_energy_J_per_m2": 0.72, "work_function_eV": 3.05, "tensile_surface_stress_averaged_over_directions_N_per_m": 0.6, "outer_atoms_move_out_from_slab_middle_A": {"Ba": -0.1, "Ca": -0.25, "Au": {"least": -0.22, "greatest": 0.16}}}, "structure": {"cell": {"a": 4.114, "b": 28.327, "c": 4.659}, "sites": [["Ba", "4c", 0, 0.0754, 0.25], ["Ca", "4c", 0, 0.793, 0.25], ["Au", "4c", 0, 0.3727, 0.25], ["Au", "4c", 0, 0.4725, 0.25], ["Au", "4c", 0, 0.6859, 0.25]], "relaxed_in": "r²SCAN", "starting_structure": "a calculated one from the Alexandria database", "slab": {"atoms": 30, "thickness_A": 14.0, "surface_cell": {"a": 4.11, "b": 14.31, "gamma": 98.3}}}, "ground_state": {"method": "r²SCAN", "program": "dft", "energy_above_hull_meV_per_atom": 11, "magnetic_order": "none"}, "run_times": {"this_property": ["The learned potential PET-OMat, first guess at the structure, which DFT may not use (10 atoms): 9 s on 4 vCPUs (AMD EPYC).", "The learned potential PET-OMat, screening and relaxations of candidate slabs, 3 runs (at most 112 atoms): from 27 s (1 face) to 2.9 min (15 faces) on 16 vCPUs, summing to 3.8 min.", "r²SCAN relaxation in a fixed cell, 3 runs (cell with vacuum): from 7 s (10 atoms, 72 k-points, 4 steps) to 2.1 min (40 atoms, 18 k-points, 4 steps) on 16 vCPUs, summing to 2.9 min.", "r²SCAN single point, 5 runs: from 14 s (10 atoms, 840 k-points) to 62 s (40 atoms, 36 k-points, cell with vacuum) on 16 vCPUs, summing to 3.3 min.", "r²SCAN single point (10 atoms, 168 k-points, cell with vacuum): 61 s on 4 vCPUs (Intel Xeon).", "Together these used 2.7 vCPU-hours.", "These runs were for 3 cuts of its faces together."]}}